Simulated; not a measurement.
{"formula": "Sc3Au2In2", "space_group": "Cmmm", "property": "orbital make-up of the electronic states", "method": {"name": "r²SCAN, with Löwdin's projections of the states", "program": "our DFT code", "known_error": "In our tests on 61 crystals, our DFT code and VASP agreed within 0.05 eV on a centre and 1 point on a share nine times in ten, but another choice of orbitals often changes a share by 10 to 60% of itself, and typically moves a centre by 0.1 eV, or by 0.3 for an early metal's d and 0.7 for a metal's p."}, "notes": ["Our DFT code projects the states on free atoms' orbitals, made orthogonal by Löwdin's method, and our own script averages over energy, so counts and shares are approximate.", "A shell's centre is the mean energy of the middle 80% of its filled states, over all its element's atoms, and its marks are the means around their 10% and 90% points. Its count includes its share of the bonds, so a formally empty shell has one too.", "Energies are from the Fermi level, and states are counted down to −12 eV, or −17 for Sc 3d, In 5s and In 5p. A shell may have gaps between its marks, so its centre is a mean and needn't be a level. Weight in a distant band can pull a mark far out, and the centre too.", "Densities of states are of both spins, and are converged to about 5%, except beside narrow peaks and in dips. Those at the Fermi level are averaged over about 0.1 eV, so beside a steep edge they take in its tail.", "The rest of the states lies in shells that aren't named, such as most elements' outer s, or in no orbital, as between the atoms. Most metals' empty p shells aren't projected on, so their neighbours' counts and shares take in part of that weight.", "The d shell of Sc is wide enough to take in part of the neighbours' states, so its weight in the filled states and at the Fermi level can be too high.", "These states are calculated without spin–orbit coupling, which would split Au 5d and In 5p.", "The remaining notes are on the crystal's structure and ground state.", "r²SCAN can give a metal moments that are too large, or that the real one lacks, and can choose the wrong order."], "values": {"filled_shells": {"Sc 3d": {"electrons_per_atom": 1.8, "centre_eV": -1.81, "lower_mark_eV": -5.7, "upper_mark_eV": -0.2}, "Au 5d": {"electrons_per_atom": 9.6, "centre_eV": -5.21, "lower_mark_eV": -6.4, "upper_mark_eV": -3.8}, "In 5s": {"electrons_per_atom": 1.2, "centre_eV": -5.84, "lower_mark_eV": -8.0, "upper_mark_eV": -2.4}, "In 5p": {"electrons_per_atom": 2.6, "centre_eV": -2.51, "lower_mark_eV": -6.2, "upper_mark_eV": -0.5}}, "states_at_the_fermi_level_per_eV_per_atom": 0.52, "mean_states_per_eV_per_atom_in_ranges_from_the_fermi_level": {"−1.5 to 0 eV": 0.56, "−0.3 to 0 eV": 0.65, "0 to 0.3 eV": 0.5, "0 to 1.5 eV": 0.7}, "shares_at_the_fermi_level_percent": {"Sc 3d": 64, "In 5p": 16, "Au 5d": 3, "In 5s": 1, "the rest": 16}, "states_at_the_fermi_level_per_eV_per_atom_of_its_element": {"Sc 3d": 0.78, "Au 5d": 0.057, "In 5s": 0.023, "In 5p": 0.29}}, "structure": {"cell": {"a": 4.314, "b": 21.087, "c": 3.228}, "sites": [["Sc", "2a", 0, 0, 0], ["Sc", "4i", 0, 0.162, 0], ["Au", "4j", 0, 0.2898, 0.5], ["In", "4j", 0, 0.4229, 0.5]], "relaxed_in": "r²SCAN", "starting_structure": "a calculated one from the Alexandria database"}, "ground_state": {"method": "r²SCAN", "program": "our DFT code", "energy_above_hull_meV_per_atom": 87, "magnetic_order": "antiferromagnetic"}, "notes_on_the_results": {"notes": ["Within 1.5 eV of the Fermi level the density of states, per eV and atom and averaged over about 0.1 eV, is highest (0.94) at +0.65 eV. Within 1.5 eV of the Fermi level it is lowest (0.45) at −1.05 eV."]}, "run_times": {"this_property": ["Our DFT code, r²SCAN single point with density of states (14 atoms, 220 k-points, 1,120-point k-mesh for the density of states, spin-polarised): 65 s on 16 vCPUs (AMD EPYC)."]}}